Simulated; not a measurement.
{"material": "amorphous SiO₂/largely crystalline HfO₂ with an oxide layer of 50% Ba and 50% Pa", "family": "dipole layers between amorphous silica and largely crystalline hafnia", "design": {"dopant": "Ba", "codopant": "Pa", "share": 50}, "added_cations_1e14_per_cm2": {"Ba": 3.63, "Pa": 3.63}, "method": "Learned potentials made this structure. NEP89 quenched the two films, and PET-MAD relaxed them, and then, with every mass set to 25 u, melted the middle of the stack at 5000 K, held it at 3200 K for 4.5 ps, cooled it to 1400 K in 9 ps and then to 100 K, and relaxed it. r²SCAN at 500 eV (PAW, Γ point, dipole correction) then relaxed it for up to 12 steps, towards 0.12 eV/Å. Atoms tagged 0 stayed where the potentials put them, and those tagged 2 moved as one body. The undoped stacks' and crystalline oxides' values were calculated beforehand in the DFT code, with the same PAW files. A threshold shift is the vacuum step of a blank, which is the same stack with a layer of HfO₂, less this stack's.", "check_against_measurements": "This method missed its check: for six elements, differences between mean shifts were 0.32 V off, where 0.25 was allowed and predicting no change gives 0.44. That supports a large change's direction, and not its size. The other quantities are unchecked. No measured shift was compared for Ba. No measured shift was compared for Pa.", "limits": "There is no silicon channel, gate metal or fixed charge, and the layer was put at the interface by hand. The potentials have no explicit long-range electrostatics. PET-MAD's energies favour large dipoles more than r²SCAN's do, so it probably exaggerates differences between layers. The slab's free faces can set its gap. The melt's height is fixed by an assumed volume for each oxide, which the added thickness mostly repeats.", "note": "This is one small glass. Its step scatters from glass to glass by 0.6 to 1.2 V, depending on the layer, so only the mean of many is a prediction. A state's shares are as the DFT code divides it among the atoms, and another division would give other shares.", "zero_of_the_shifts": "The blank only adds HfO₂ to HfO₂, which should shift nothing, yet its vacuum step lies 0.26 ± 0.05 V from that of the stack with no layer, for an unknown cause. So the zero of these shifts is unsure by about that much, and those from the blank were mostly more negative than the measured ones.", "threshold_shift_of_all_cells_V": {"mean": -0.665, "standard_error": 0.073, "cells": 128, "mean_from_the_stack_with_no_layer": -0.401}, "r2SCAN": {"vacuum_step_hafnia_less_silica_eV": -0.477, "slab_gap_eV": 2.613, "highest_filled_state_shares": {"O": 0.94, "Si": 0.04, "Hf": 0.0, "Ba": 0.01, "Pa": 0.0}, "lowest_empty_state_shares": {"O": 0.09, "Si": 0.0, "Hf": 0.0, "Ba": 0.0, "Pa": 0.9}, "threshold_shift_V": -0.912, "largest_force_left_eV_per_angstrom": 0.111, "dopants": {"Ba": {"effective_coordination_number": 5.27, "oxygen_bond_angstrom": 2.721, "share_of_its_oxygens_on_Si": 0.59, "share_of_its_oxygens_on_Hf": 0.32}, "Pa": {"effective_coordination_number": 5.09, "oxygen_bond_angstrom": 2.196, "share_of_its_oxygens_on_Si": 0.05, "share_of_its_oxygens_on_Hf": 0.74}}, "Si_O_Si_bridges": 44, "oxygens_on_one_Si": 8, "O_O_bonds": 0}, "structure_from_the_learned_potentials": {"cell_angstrom": [10.5, 10.5, 30.0], "elements": "O O O Si O O Si Si O O O O O O Si O O Si Si O O O Si O O Si Si Si Si O O O Si Si O O O O O O O O O Si O Si O O O O O O Si Si Si O Si O Si O Si O O Si O Si Si O O O O O O O Hf O O O Hf O O O Hf O O O O Hf Hf Hf O Hf Hf Hf O Hf Hf O Hf O Hf Hf O O O Hf Hf O O O O O Hf O O O Hf O O O Hf Hf O Hf O Hf Hf O O O O O O O O O Hf O O O O O O O O O O O Ba Pa O O Pa Ba O O O O Ba Pa Ba Pa O O O O", "tags": "0010101110110011100001100000111101010111100011001100110001111111000011002121222112111212221121211121112122122111121222122221211111122211222212121111111111111111111111", "positions_angstrom": [[1.993, 1.491, 9.01], [4.124, 2.274, 7.613], [10.063, 9.383, 12.272], [9.264, 4.665, 6.089], [8.645, 8.735, 10.084], [5.684, 2.677, 5.582], [4.774, 10.476, 9.683], [3.891, 2.848, 11.01], [8.463, 0.864, 10.348], [8.797, 4.752, 7.643], [7.834, 8.452, 13.794], [0.728, 5.59, 9.453], [2.145, 7.383, 8.073], [10.11, 0.345, 8.765], [6.447, 7.672, 13.216], [0.547, 7.233, 13.218], [3.265, 3.739, 9.802], [0.971, 0.713, 8.002], [4.201, 2.12, 6.007], [4.209, 0.537, 5.645], [8.827, 8.846, 6.098], [7.245, 4.464, 12.603], [8.757, 10.163, 9.322], [0.707, 1.694, 6.72], [6.186, 9.282, 6.078], [2.077, 8.446, 6.84], [9.853, 7.606, 6.408], [4.667, 9.713, 6.466], [3.25, 1.702, 13.52], [6.916, 7.264, 11.698], [2.292, 8.902, 12.534], [6.686, 4.201, 9.736], [0.854, 7.152, 9.038], [6.553, 3.778, 11.385], [7.365, 2.613, 7.712], [5.012, 8.491, 12.854], [4.688, 10.034, 8.054], [3.868, 9.425, 10.578], [9.684, 10.331, 14.621], [0.974, 8.001, 10.44], [3.965, 0.325, 12.99], [10.065, 7.369, 8.034], [2.804, 2.816, 5.434], [7.881, 3.848, 8.63], [4.358, 1.52, 10.11], [7.22, 0.747, 11.325], [1.689, 9.894, 7.445], [1.978, 3.761, 7.711], [8.956, 6.162, 10.544], [6.748, 7.071, 9.142], [3.549, 8.567, 6.165], [7.71, 10.076, 8.102], [3.806, 9.41, 12.255], [10.022, 4.874, 10.369], [2.926, 2.761, 8.58], [8.186, 3.61, 5.416], [1.425, 3.113, 6.326], [6.188, 10.297, 10.47], [8.868, 9.69, 13.363], [4.489, 2.598, 14.106], [7.826, 7.309, 10.283], [6.575, 2.17, 11.542], [4.917, 3.992, 11.55], [0.798, 8.302, 12.081], [9.304, 6.249, 5.672], [7.235, 2.443, 6.09], [7.643, 9.903, 6.491], [7.726, 0.898, 5.799], [9.132, 3.642, 9.695], [2.829, 2.437, 12.122], [0.268, 4.088, 5.755], [0.856, 7.983, 5.857], [8.311, 4.864, 24.532], [2.544, 6.174, 15.915], [1.767, 3.111, 24.156], [6.932, 8.957, 20.326], [8.309, 1.365, 24.528], [0.296, 10.112, 22.771], [9.682, 8.362, 23.057], [0.382, 9.964, 19.815], [4.204, 4.721, 20.876], [0.294, 3.114, 22.769], [9.1, 3.814, 17.027], [2.027, 2.792, 18.541], [3.415, 10.37, 19.043], [3.018, 10.119, 22.573], [1.828, 7.856, 20.466], [1.768, 10.112, 24.158], [1.768, 6.611, 24.152], [7.018, 6.612, 24.16], [9.727, 2.961, 18.87], [3.11, 2.903, 20.372], [4.434, 8.364, 23.054], [2.256, 9.844, 20.602], [3.062, 8.364, 24.524], [8.719, 10.09, 20.364], [7.314, 1.349, 17.921], [3.568, 3.396, 16.354], [7.014, 3.112, 24.157], [8.422, 6.678, 18.943], [8.4, 3.308, 20.419], [5.6, 4.66, 19.008], [0.619, 1.363, 24.584], [8.896, 0.203, 18.469], [3.062, 4.862, 24.522], [9.682, 1.362, 23.057], [0.414, 1.351, 19.025], [5.871, 8.366, 24.585], [5.544, 3.111, 22.766], [4.351, 1.333, 21.002], [9.48, 1.451, 20.942], [7.356, 3.396, 18.449], [5.386, 10.294, 20.044], [3.02, 6.614, 22.568], [1.788, 5.275, 19.87], [5.546, 6.614, 22.77], [4.429, 1.362, 23.057], [0.621, 4.865, 24.582], [4.216, 8.627, 20.905], [8.27, 10.113, 22.573], [7.017, 10.112, 24.156], [9.68, 4.863, 23.057], [8.312, 8.362, 24.53], [0.153, 1.442, 15.51], [0.621, 8.36, 24.583], [3.436, 6.586, 20.29], [7.398, 6.905, 20.554], [6.028, 6.622, 14.354], [5.572, 6.702, 19.618], [5.785, 10.484, 18.054], [3.657, 10.185, 16.158], [8.268, 6.612, 22.574], [0.296, 6.612, 22.763], [5.87, 4.862, 24.581], [4.569, 2.88, 18.906], [1.717, 1.433, 20.636], [4.433, 4.862, 23.052], [5.868, 1.362, 24.583], [3.015, 3.108, 22.569], [3.06, 1.364, 24.532], [9.576, 4.866, 20.919], [8.266, 3.116, 22.572], [6.95, 4.784, 20.561], [5.548, 10.113, 22.764], [7.75, 0.2, 12.737], [1.962, 1.448, 14.463], [3.712, 5.813, 18.38], [8.816, 1.855, 16.497], [1.365, 8.477, 15.567], [0.084, 6.641, 19.486], [7.801, 4.256, 15.539], [0.231, 3.443, 15.783], [5.735, 3.932, 15.265], [9.42, 5.345, 13.583], [9.32, 8.187, 20.961], [10.418, 5.225, 17.604], [0.898, 7.573, 17.94], [0.081, 4.388, 11.743], [4.603, 6.413, 9.888], [3.814, 1.325, 17.181], [5.146, 7.608, 16.755], [2.089, 4.768, 17.232], [5.925, 2.081, 16.447], [1.027, 0.771, 17.111], [7.033, 1.149, 20.039], [5.758, 5.083, 16.987]]}, "structure_after_r2SCAN": {"cell_angstrom": [10.5, 10.5, 30.0], "elements": "O O O Si O O Si Si O O O O O O Si O O Si Si O O O Si O O Si Si Si Si O O O Si Si O O O O O O O O O Si O Si O O O O O O Si Si Si O Si O Si O Si O O Si O Si Si O O O O O O O Hf O O O Hf O O O Hf O O O O Hf Hf Hf O Hf Hf Hf O Hf Hf O Hf O Hf Hf O O O Hf Hf O O O O O Hf O O O Hf O O O Hf Hf O Hf O Hf Hf O O O O O O O O O Hf O O O O O O O O O O O Ba Pa O O Pa Ba O O O O Ba Pa Ba Pa O O O O", "tags": "0010101110110011100001100000111101010111100011001100110001111111000011002121222112111212221121211121112122122111121222122221211111122211222212121111111111111111111111", "positions_angstrom": [[1.993, 1.491, 9.01], [4.124, 2.274, 7.613], [10.081, 9.463, 12.126], [9.264, 4.665, 6.089], [8.637, 8.689, 10.037], [5.684, 2.677, 5.582], [4.782, 10.468, 9.667], [3.936, 2.86, 10.97], [8.465, 0.826, 10.35], [8.797, 4.752, 7.643], [7.879, 8.381, 13.553], [0.74, 5.583, 9.425], [2.145, 7.383, 8.073], [10.11, 0.345, 8.765], [6.474, 7.604, 13.037], [0.509, 7.309, 13.148], [3.308, 3.758, 9.77], [0.971, 0.713, 8.002], [4.201, 2.12, 6.007], [4.209, 0.537, 5.645], [8.827, 8.846, 6.098], [7.239, 4.387, 12.652], [8.765, 10.14, 9.317], [0.707, 1.694, 6.72], [6.186, 9.282, 6.078], [2.077, 8.446, 6.84], [9.853, 7.606, 6.408], [4.667, 9.713, 6.466], [3.37, 1.651, 13.396], [6.841, 7.181, 11.494], [2.311, 8.915, 12.471], [6.71, 4.228, 9.742], [0.854, 7.152, 9.038], [6.565, 3.77, 11.374], [7.365, 2.613, 7.712], [5.023, 8.419, 12.753], [4.688, 10.034, 8.054], [3.876, 9.367, 10.486], [9.739, 10.257, 14.517], [0.977, 8.025, 10.397], [4.061, 0.3, 12.79], [10.065, 7.369, 8.034], [2.804, 2.816, 5.434], [7.881, 3.848, 8.63], [4.371, 1.52, 10.069], [7.216, 0.731, 11.319], [1.689, 9.894, 7.445], [1.978, 3.761, 7.711], [8.982, 6.118, 10.532], [6.858, 6.951, 8.951], [3.549, 8.567, 6.165], [7.71, 10.076, 8.102], [3.833, 9.358, 12.154], [10.054, 4.836, 10.329], [2.926, 2.761, 8.58], [8.186, 3.61, 5.416], [1.425, 3.113, 6.326], [6.18, 10.277, 10.48], [8.9, 9.671, 13.257], [4.635, 2.487, 13.963], [7.856, 7.239, 10.149], [6.577, 2.167, 11.469], [4.941, 4.02, 11.522], [0.803, 8.365, 12.014], [9.304, 6.249, 5.672], [7.235, 2.443, 6.09], [7.643, 9.903, 6.491], [7.726, 0.898, 5.799], [9.144, 3.611, 9.669], [2.861, 2.453, 12.064], [0.268, 4.088, 5.755], [0.856, 7.983, 5.857], [8.506, 4.83, 24.213], [2.683, 6.2, 15.671], [1.961, 3.078, 23.837], [7.111, 8.929, 19.983], [8.503, 1.331, 24.208], [0.49, 10.079, 22.451], [9.876, 8.328, 22.738], [0.556, 9.942, 19.519], [4.361, 4.683, 20.553], [0.488, 3.08, 22.45], [9.293, 3.852, 16.828], [2.259, 2.712, 18.226], [3.571, 10.376, 18.715], [3.213, 10.086, 22.254], [2.0, 7.833, 20.198], [1.962, 10.079, 23.839], [1.962, 6.577, 23.832], [7.213, 6.578, 23.84], [9.948, 2.964, 18.605], [3.33, 2.843, 20.058], [4.628, 8.33, 22.735], [2.444, 9.82, 20.289], [3.256, 8.331, 24.205], [8.893, 10.065, 20.039], [7.47, 1.356, 17.633], [3.752, 3.452, 16.102], [7.209, 3.078, 23.837], [8.578, 6.584, 18.658], [8.587, 3.301, 20.131], [5.78, 4.641, 18.712], [0.813, 1.33, 24.265], [9.031, 0.16, 18.146], [3.256, 4.828, 24.203], [9.876, 1.329, 22.738], [0.61, 1.34, 18.771], [6.065, 8.332, 24.265], [5.738, 3.078, 22.447], [4.545, 1.282, 20.691], [9.666, 1.425, 20.618], [7.566, 3.404, 18.182], [5.568, 10.264, 19.716], [3.215, 6.58, 22.249], [1.944, 5.282, 19.48], [5.741, 6.58, 22.451], [4.623, 1.328, 22.737], [0.815, 4.831, 24.263], [4.393, 8.613, 20.567], [8.464, 10.079, 22.254], [7.211, 10.079, 23.837], [9.874, 4.829, 22.738], [8.506, 8.329, 24.211], [0.253, 1.42, 15.318], [0.815, 8.326, 24.264], [3.602, 6.555, 19.983], [7.557, 6.874, 20.257], [6.099, 6.521, 14.158], [5.73, 6.677, 19.336], [5.932, 10.506, 17.728], [3.854, 10.152, 15.858], [8.463, 6.579, 22.255], [0.49, 6.578, 22.443], [6.064, 4.829, 24.262], [4.796, 2.84, 18.617], [1.91, 1.4, 20.367], [4.627, 4.828, 22.733], [6.062, 1.328, 24.264], [3.209, 3.074, 22.25], [3.255, 1.33, 24.213], [9.763, 4.853, 20.61], [8.46, 3.082, 22.253], [7.11, 4.753, 20.29], [5.742, 10.08, 22.444], [7.756, 0.225, 12.743], [2.109, 1.368, 14.349], [3.905, 5.788, 18.069], [8.972, 1.886, 16.248], [1.493, 8.549, 15.427], [0.25, 6.664, 19.226], [7.98, 4.259, 15.346], [0.438, 3.422, 15.611], [5.945, 3.977, 14.972], [9.544, 5.341, 13.519], [9.495, 8.144, 20.632], [10.606, 5.281, 17.333], [1.07, 7.608, 17.706], [0.146, 4.318, 11.676], [4.666, 6.427, 9.807], [3.995, 1.319, 16.84], [5.186, 7.609, 16.521], [2.262, 4.763, 16.968], [6.088, 2.14, 16.174], [1.16, 0.704, 16.859], [7.212, 1.118, 19.732], [5.944, 5.098, 16.701]]}, "run_times": ["melt and quench of 2 cells with the learned potential PET-MAD, 64 runs (166 atoms): 2,533 to 7,048 s each on 4 vCPUs (AMD EPYC, Intel Xeon).", "r²SCAN relaxation, 128 runs (166 atoms): 292 to 1,799 s each on 16 vCPUs (AMD EPYC, Intel Xeon).", "HSE06 single point, 4 runs (166 atoms): 450 to 884 s each on 16 vCPUs (AMD EPYC, Intel Xeon)."]}